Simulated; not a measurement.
{"formula": "LiGdS2", "space_group": "R-3m", "property": "altermagnetism and spin splitting", "method": {"name": "r²SCAN", "program": "dft", "known_error": "Its classing of a given order agreed with a second analysis for all 137 antiferromagnets in our tests, so it is as sure as the calculated order and structure."}, "notes": ["These values belong to the calculated collinear order, which may well not be the real one, and another order would have others.", "The remaining notes are on the crystal's structure and ground state.", "The gap in r²SCAN is typically 20 to 30% too narrow, by our tests.", "r²SCAN can choose the wrong magnetic order, or give one to a crystal that really has none."], "structure": {"cell": {"a": 3.955, "c": 18.542}, "sites": [["Li", "3a", 0, 0, 0], ["Gd", "3b", 0, 0, 0.5], ["S", "6c", 0, 0, 0.2504]], "relaxed_in": "r²SCAN", "starting_structure": "a calculated one from the Materials Project"}, "values": {"is_altermagnet": false, "largest_spin_moment_within_a_sphere_μB": 6.96}, "ground_state": {"method": "r²SCAN", "program": "dft", "energy_above_hull_meV_per_atom": 0, "magnetic_order": "antiferromagnetic"}, "notes_on_the_results": {"notes": ["In the calculated order, spins are opposed in 2/3 of the Gd–Gd pairs at 3.96 Å. The real crystal's pattern can be another.", "It isn't an altermagnet, since a translation takes one spin's atoms to the other's, which makes the two spins' bands the same at every k-point. None of the orders that were searched is one."]}}